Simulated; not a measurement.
{"formula": "Sr3ErRhO6", "space_group": "R-3c", "property": "band gap under pressure", "method": {"name": "r²SCAN, from cells of slightly less and more volume with the shape and atoms relaxed, at 0 K", "program": "our DFT code", "known_error": "In our tests of r²SCAN on nine mostly stiff crystals without moments, the gap's dE/d ln V was on average 1.0 eV from the measured one and its dE/dP 7 meV per GPa, though a soft crystal's error per GPa can be many times that; none of those tests used our PAW files with 4f in the core."}, "notes": ["With 4f held in the core, the band edges are those of the other electrons, and the real crystal may have a 4f level between them.", "The remaining notes are on the crystal's structure and ground state.", "Er is calculated as trivalent, with its 4f electrons held in the core, so their moment and levels are left out. Its PAW file is pslibrary's, regenerated with an added f projector that was set by agreement with VASP.", "The gap in r²SCAN is usually too narrow, but the 4f levels that are left out, above all Pr's and Tb's, can really lie inside a wide gap, and make the real one narrower still."], "structure": {"cell": {"a": 9.762, "c": 11.264}, "sites": [["Sr", "18e", 0.3694, 0, 0.25], ["Er", "6a", 0, 0, 0.25], ["Rh", "6b", 0, 0, 0], ["O", "36f", 0.022, 0.1778, 0.3863]], "relaxed_in": "r²SCAN", "starting_structure": "a calculated one from the Materials Project"}, "values": {"gap_slope_with_pressure_meV_per_GPa": 15.3, "gap_slope_with_log_volume_eV": -1.82, "least_direct_gap_slope_with_log_volume_eV": -2.1, "hydrostatic_bulk_modulus_GPa": 119}, "ground_state": {"method": "r²SCAN", "program": "our DFT code", "energy_above_hull_meV_per_atom": 0, "band_gap_eV": 2.67, "magnetic_order_without_4f_moments": "none"}, "notes_on_the_results": {"notes": ["With 2% less and more volume (steps of 0.02 in ln V), and the shape and atoms relaxed, the pressure changes by +2.48 and −2.27 GPa, which is a bulk modulus of 119 GPa. Each 1% of volume changes a by 0.38% and c by 0.24%.", "The r²SCAN gap changes by +36 meV when squeezed and by −37 meV when stretched, so dE/d ln V is −1.82 eV and dE/dP is 15.3 meV per GPa.", "The least direct gap changes by +41 meV when squeezed and by −43 meV when stretched, so its dE/d ln V is −2.10 eV and its dE/dP is 17.6 meV per GPa."]}, "run_times": {"this_property": ["Our DFT code, r²SCAN relaxation in a fixed cell, 5 runs (22 atoms, 128 k-points): from 11 s (1 step) to 22 s (4 steps) on 16 vCPUs (AMD EPYC), summing to 80 s.", "Our DFT code, r²SCAN single point with band energies, 3 runs (22 atoms, 32 k-points, bands at 26 k-points): 15 to 18 s each on 4 vCPUs (AMD EPYC), summing to 50 s.", "Together these used 25 vCPU-minutes."]}}